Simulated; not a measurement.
{"formula": "ZrTiIr2As2", "space_group": "Pm", "property": "orbital make-up of the electronic states", "method": {"name": "r²SCAN, with Löwdin's projections of the states", "program": "our DFT code", "known_error": "In our tests on 61 crystals, our DFT code and VASP agreed within 0.05 eV on a centre and 1 point on a share nine times in ten, but another choice of orbitals often changes a share by 10 to 60% of itself, and typically moves a centre by 0.1 eV, or by 0.3 for an early metal's d and 0.7 for a metal's p."}, "notes": ["Our DFT code projects the states on free atoms' orbitals, made orthogonal by Löwdin's method, and our own script averages over energy, so counts and shares are approximate.", "A shell's centre is the mean energy of the middle 80% of its filled states, over all its element's atoms, and its marks are the means around their 10% and 90% points. Its count includes its share of the bonds, so a formally empty shell has one too.", "Energies are from the valence-band top, and states are counted down to −12 eV, or −17 for Zr 4d, Ti 3d, As 4s and As 4p. A shell may have gaps between its marks, so its centre is a mean and needn't be a level. Weight in a distant band can pull a mark far out, and the centre too.", "The shares of the highest filled and the lowest empty state are means over any states that are degenerate with them. Those within 0.3 eV can differ, since a flatter band nearby can outweigh that state.", "These states are calculated without spin–orbit coupling, which would split Ir 5d.", "The remaining notes are on the crystal's structure and ground state.", "With spin–orbit coupling a gap in r²SCAN is usually too narrow, so it needn't be nearer the real one than the gap without."], "caution": "Some of these results are doubtful; see the notes after them.", "structure": {"cell": {"a": 8.51, "b": 4.253, "c": 12.754, "beta": 109.44}, "sites": [["Zr", "1a", 0, 0, 0], ["Zr", "1a", 0.2512, 0, 0.4964], ["Zr", "1a", 0.5031, 0, 0.9989], ["Zr", "1b", 0.1236, 0.5, 0.7458], ["Ti", "1a", 0.7466, 0, 0.4942], ["Ti", "1b", 0.3778, 0.5, 0.2491], ["Ti", "1b", 0.6262, 0.5, 0.7442], ["Ti", "1b", 0.8749, 0.5, 0.2503], ["Ir", "1a", 0.1877, 0, 0.8737], ["Ir", "1a", 0.4425, 0, 0.369], ["Ir", "1a", 0.6862, 0, 0.8655], ["Ir", "1a", 0.93, 0, 0.3709], ["Ir", "1b", 0.0662, 0.5, 0.1317], ["Ir", "1b", 0.3231, 0.5, 0.6247], ["Ir", "1b", 0.568, 0.5, 0.13], ["Ir", "1b", 0.8035, 0.5, 0.616], ["As", "1a", 0.126, 0, 0.2507], ["As", "1a", 0.3786, 0, 0.7472], ["As", "1a", 0.6268, 0, 0.249], ["As", "1a", 0.8699, 0, 0.7421], ["As", "1b", 0.2525, 0.5, 0.0027], ["As", "1b", 0.5012, 0.5, 0.4933], ["As", "1b", 0.7513, 0.5, 0.9978], ["As", "1b", 0.9954, 0.5, 0.495]], "relaxed_in": "r²SCAN", "starting_structure": "a calculated one from the Open Quantum Materials Database"}, "values": {"filled_shells": {"Zr 4d": {"electrons_per_atom": 3.0, "centre_eV": -2.5, "lower_mark_eV": -6.5, "upper_mark_eV": -0.5}, "Ti 3d": {"electrons_per_atom": 2.8, "centre_eV": -1.85, "lower_mark_eV": -5.0, "upper_mark_eV": -0.4}, "Ir 5d": {"electrons_per_atom": 8.0, "centre_eV": -2.99, "lower_mark_eV": -5.0, "upper_mark_eV": -1.2}, "As 4s": {"electrons_per_atom": 1.6, "centre_eV": -11.73, "lower_mark_eV": -12.2, "upper_mark_eV": -7.3}, "As 4p": {"electrons_per_atom": 3.7, "centre_eV": -3.93, "lower_mark_eV": -5.9, "upper_mark_eV": -0.8}}, "shares_within_0.3_eV_of_the_valence_band_top_percent": {"Ti 3d": 35, "Zr 4d": 25, "Ir 5d": 17, "As 4p": 16, "the rest": 7}, "shares_within_0.3_eV_of_the_conduction_band_bottom_percent": {"As 4s": 41, "Ti 3d": 8, "Ir 5d": 4, "Zr 4d": 3, "As 4p": 1, "the rest": 43}, "shares_of_the_highest_filled_state_percent": {"Ti 3d": 52, "Zr 4d": 33, "As 4p": 8, "the rest": 7}, "shares_of_the_lowest_empty_state_percent": {"As 4s": 49, "Ir 5d": 1, "the rest": 50}}, "ground_state": {"method": "r²SCAN", "program": "our DFT code", "energy_above_hull_meV_per_atom": 11, "magnetic_order": "none"}, "notes_on_the_results": {"notes": ["The rest of the states lies in shells that aren't named, such as most elements' outer s, or in no orbital, as between the atoms. At the conduction-band bottom it is so large that the named shells are a poor description. Most metals' empty p shells aren't projected on, so their neighbours' counts and shares take in part of that weight.", "The remaining notes are on the crystal's structure and ground state.", "The ground state's band edges weren't searched for again with spin–orbit coupling, so its gap with that may be too wide.", "At its size, the gap in r²SCAN is typically 20 to 40% too narrow, by our tests, and can be under half the real one."]}, "run_times": {"this_property": ["Our DFT code, r²SCAN single point with density of states (24 atoms, 84 k-points, 455-point k-mesh for the density of states): 3.5 min on 16 vCPUs (AMD EPYC)."]}}